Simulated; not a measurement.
{"property": "adsorption energy", "adsorbate": "RuCp2", "adsorbate_name": "bis(cyclopentadienyl)ruthenium", "adsorbate_formula": "C10H10Ru", "surface": "bare α-Al₂O₃(0001)", "series": ["Adsorption of compounds of Ru on bare α-Al₂O₃(0001), changing the ligands", "Adsorption of the compounds MCp2 on bare α-Al₂O₃(0001), changing the central atom M", "Adsorption of RuCp2 on bare oxides, changing the oxide", "Adsorption of RuCp2 on bare Al₂O₃, changing its form and face", "Adsorption of RuCp2 on α-Al₂O₃(0001), changing how the surface is ended"], "definition": "The energy of the slab with one adsorbate, less those of the relaxed clean slab and the free adsorbate, so that a negative one means binding. It has no zero-point, thermal or spin–orbit term.", "method": "Plane-wave PAW DFT, with a dipole correction and Gaussian smearing of 0.01 eV, extrapolated to none. r²SCAN+rVV10 relaxed the slabs at a cutoff of 570 eV with the Γ point. rev-vdW-DF2, RPBE-D3, HSE06-D3 and ωB97M-V are self-consistent single points on those structures, at 510 eV (570 for ωB97M-V). D3 is the dftd3 library's, with zero damping for RPBE and Becke–Johnson damping for HSE06. The free adsorbate is in a box, at Γ, relaxed from a conformer that the learned potential OrbMol chose. The DFT code's cutoffs are the middle of a smooth edge, and its single points have its search for lower electronic states. The slab's runs have no spin, and that with the adsorbate was tested for a magnetic state.", "slab": "The slab was cut from the bulk crystal, with 4 Al–O₃–Al layers, of which the lowest is held. Its back is bare and relaxed. Its cell has 56 Al and 84 O, and one adsorbate on one side, which is 0.73 per nm².", "search": "The learned potential PET-MAD with D3 and another learned potential proposed poses from 240 starts and 48 further moves. DFT took a few steps in 14 trials, and went on to relax 4. The search was for the whole molecule, and didn't look for its reactions, whose products may lie much lower. A further search with PET-MAD, from 80 more starts, let the molecule's ligands slip on its metal, and DFT's trials include its best whole poses. Starts were put in contact, so a barrier may lie between the gas and a structure here.", "known_errors": "Against 25 measured energies of small molecules on bare MgO, TiO₂ and ZnO, r²SCAN+rVV10 passed our check. It missed them by 0.12 eV on average (20% of their mean), always binding too strongly, and changes between like cases by 0.08 eV (23%). The other methods' errors in the energies were 9% in rev-vdW-DF2, 17% in RPBE-D3, 24% in HSE06-D3 and 19% in ωB97M-V. None of those adsorbates had Ru, so this case counts as unchecked. In 76 adsorptions of molecules on silicon and, less often, its oxide and nitride, mostly weak ones, the mean differences from our values corrected to CCSD(T) were 8% (0.05 eV) for r²SCAN+rVV10, 10% for rev-vdW-DF2, 12% for ωB97M-V, 15% for RPBE-D3 and 17% for HSE06-D3. In 70 random cases, two searches that were at least as thorough as this one differed by over 0.05 eV in five (by up to 1.2 eV, or about 50%), and in a sixth only one of them found a minimum with the molecule whole. So a lower structure is missed in a few per cent or more. In 25 cases, 1.3 to 2 times the area moved the energy by 0.02 eV on average (1%), and 0.19 at most. In 27 cases on nine crystalline faces, a slab half as thick again moved it by 0.01 eV on average (1%) and 0.08 at most, but on rutile TiO₂(110) the thickness moved it by up to 0.3 eV (12%).", "adsorption_energy_eV": {"r²SCAN+rVV10": -1.36, "rev-vdW-DF2": -1.19, "RPBE-D3": -1.41, "HSE06-D3": -1.55, "ωB97M-V": -1.44}, "agreement": "The 5 functionals agree on the sign. They span 0.36 eV, or 26% of r²SCAN+rVV10's value.", "log10_of_the_desorption_rate_per_s": {"about": "Only an estimate, which takes the binding energy for the barrier. Its prefactor of 1e16 per second is assumed, and could be off by two or three powers of ten. Each 0.1 eV of error in the energy is about another, and r²SCAN+rVV10 mostly binds too strongly, so the true rate is probably higher, and may lie outside the range. A reaction may come first.", "150 °C": {"r²SCAN+rVV10": 0, "range_over_the_functionals": [-2, 2]}, "300 °C": {"r²SCAN+rVV10": 4, "range_over_the_functionals": [2, 6]}}, "in_r²SCAN+rVV10": {"geometry": {"about": "A bond here is a distance within 0.4 Å of the sum of two covalent radii, or 0.3 Å with H.", "binding": "Its Ru is bonded to 1 Al of the surface.", "bonds_to_the_surface": {"adsorbate Ru (which had bonds to 10 C) to surface Al (which had bonds to 3 O)": {"ang": [2.88], "bond_index_ICOBI": [0.33]}}, "height_of_its_lowest_C_over_the_outermost_Al_and_O_ang": 2.67, "its_most_changed_bonds_free_and_adsorbed_ang": {"Ru–C": [[2.177, 2.221], [2.177, 2.217], [2.178, 2.217], [2.177, 2.211]], "C–C": [[1.429, 1.443], [1.429, 1.439], [1.429, 1.421], [1.429, 1.421]]}, "largest_move_in_the_slab_but_for_H_ang": {"Al": 0.46}, "shortest_distance_to_its_periodic_images_ang": 7.26}, "parts_of_the_energy_eV": {"straining_the_slab": 0.69, "straining_the_adsorbate": 0.28, "joining_the_two_in_those_shapes": -2.33}, "rVV10's_term_within_the_whole_eV": -0.56, "bader_charges_e": {"net_on_the_adsorbate's_atoms": 0.07, "at_its_closest_bonds_before_and_after": {"adsorbate Ru (which had bonds to 10 C)": [0.67, 0.42], "surface Al (which had bonds to 3 O)": [2.55, 2.5]}}, "dipole_of_the_free_adsorbate_debye": 0.0, "shift_of_the_vacuum_level_on_adsorption_eV": -0.9, "other_relaxed_structures": [{"binding": "1 of its C is bonded to 1 Al of the surface.", "closest_bonds": ["adsorbate C (which had bonds to 2 C, 1 H and 1 Ru) to surface Al (which had bonds to 3 O), 2.21 Å"], "energy_from_the_same_zero_eV": -1.1}], "structure": {"about": "In Å, from the slab's nearest atom, with z along the outward normal.", "cell_ang": [[12.576, 0.0, 0.0], [-6.288, 10.891, 0.0], [0.0, 0.0, 28.0]], "adsorbate": ["Ru -2.23 -2.07 3.46", "C -0.76 -3.59 4.04", "C -1.20 -3.90 2.72", "C -2.62 -4.14 2.77", "C -3.04 -3.99 4.12", "C -1.90 -3.66 4.91", "H 0.25 -3.36 4.34", "H -0.58 -3.97 1.84", "H -3.23 -4.43 1.94", "H -4.05 -4.11 4.48", "H -1.90 -3.46 5.97", "C -1.90 -0.02 2.69", "C -1.38 -0.13 4.01", "C -2.46 -0.45 4.89", "C -3.65 -0.54 4.11", "C -3.31 -0.28 2.75", "H -1.34 0.26 1.81", "H -0.35 0.00 4.30", "H -2.39 -0.62 5.95", "H -4.64 -0.78 4.48", "H -4.00 -0.23 1.92"], "nearest_atoms_of_the_slab": ["O 0.00 0.00 0.00", "O -0.77 -2.62 -0.03", "O -2.55 -0.46 -0.06", "O -3.54 -3.08 -0.02", "O -5.20 -1.08 0.00", "O -1.67 -5.06 -0.02", "O 0.89 -4.66 0.00", "O -1.62 2.01 -0.01", "O -4.29 -5.73 0.00", "O -4.47 1.53 -0.01", "Al -2.29 -2.05 0.58", "Al -4.06 0.00 -0.89", "Al -3.18 -4.60 -0.88", "Al -1.40 0.51 -1.16", "Al -0.52 -4.10 -1.16", "Al 1.31 1.07 0.04", "Al -5.88 -5.16 0.06", "Al 2.20 -3.60 0.06", "Al -6.78 -0.49 0.06", "Al -1.39 -6.72 0.06", "Al -3.19 2.62 0.09", "O -6.15 -3.49 0.00", "Al 0.37 -1.53 -0.87", "O 1.91 -1.94 -0.01", "O -7.05 1.17 -0.01", "O 1.03 2.73 -0.01", "O 0.19 -7.31 -0.01"]}}, "orbital_levels_from_the_vacuum_eV": {"about": "A thin slab's edges differ from a thick crystal's, and may be those of either face. An empty level within 1.2 eV of the vacuum is left out.", "r²SCAN+rVV10": {"clean_slab_over_the_whole_zone": {"highest_filled": -6.63, "lowest_empty": -1.29}, "free_adsorbate": {"highest_filled": -4.82}, "with_the_adsorbate_on_the_mesh": {"highest_filled": -5.11, "shares_of_those_on_the_adsorbate": [0.93]}}, "HSE06": {"clean_slab_over_the_whole_zone": {"highest_filled": -7.37}, "free_adsorbate": {"highest_filled": -5.63}, "with_the_adsorbate_on_the_mesh": {"highest_filled": -5.78, "shares_of_those_on_the_adsorbate": [0.94]}}}, "runs_below": "They are those on the slab with its adsorbate, and any that ran out of memory. The references' had like inputs, and are left out with their warnings. The first steps were stopped after six on purpose, which the DFT code can call a failure.", "run_times": ["relaxations with a learned potential, and not DFT (161 atoms): 32 s on one shared H100.", "search for poses with the learned potential PET-MAD-S 1.6.0 and D3, 2 runs (161 atoms): 1,378 to 2,006 s each on 16 vCPUs (AMD EPYC, Intel Xeon).", "r²SCAN+rVV10 first steps from several poses in the DFT code, 4 runs (161 atoms): 203 to 467 s each on 8 vCPUs (AMD EPYC).", "r²SCAN+rVV10 relaxation, 4 runs (161 atoms): 46 to 311 s each on 8 vCPUs (AMD EPYC).", "r²SCAN+rVV10 single point, 3 runs (161 atoms): 230 to 334 s each on 8 vCPUs (AMD EPYC).", "rev-vdW-DF2 and RPBE single points (161 atoms): 28 s on 8 vCPUs (AMD EPYC).", "HSE06 single point (161 atoms): 13 s on one H200.", "ωB97M-V single point (161 atoms): 30 s on one H200."]}